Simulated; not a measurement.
{"formula": "RbTlSiSeS2", "space_group": "C2/m", "property": "Bader charges", "method": {"name": "r²SCAN+rVV10, with Bader's analysis of the density", "program": "our DFT code", "known_error": "In our tests on over 100 crystals, our DFT code's and VASP's mean charges of an element differed by 0.01 e in the median, and by about 0.3 e at most, in perchlorates, where our DFT code's match a calculation with all the electrons."}, "notes": ["Sites are numbered by element in the order of the structure's list, and are given only where an element's atoms differ by 0.05 e or more.", "A Bader charge is not an oxidation state: in a salt it's usually smaller, and in an alloy it also counts how the atoms share the space.", "Our own script averages the atoms' charges, and gives any maximum of the density on a bond between two like atoms of a non-metal or metalloid to those atoms.", "The values leave out spin–orbit coupling.", "The remaining notes are on the crystal's structure and ground state.", "The gap in r²SCAN+rVV10 is typically 20 to 30% too narrow, by our tests."], "structure": {"cell": {"a": 13.039, "b": 6.767, "c": 9.55, "beta": 125.17}, "sites": [["Rb", "4i", 0.2158, 0, 0.8345], ["Tl", "4i", 0.4018, 0, 0.6076], ["Si", "4i", 0.1127, 0, 0.1782], ["Se", "4i", 0.1068, 0, 0.4069], ["S", "4g", 0, 0.2387, 0], ["S", "4i", 0.2933, 0, 0.2364]], "relaxed_in": "r²SCAN+rVV10", "starting_structure": "a calculated one from the Open Quantum Materials Database"}, "values": {"mean_charges_e": {"Rb": 0.83, "Tl": 0.58, "Si": 2.57, "Se": -1.19, "S": -1.39}, "charges_of_unlike_sites_e": {"S1": -1.42, "S2": -1.36}, "mean_basin_volumes_Å3": {"Rb": 28.4, "Tl": 32.1, "Si": 6.5, "Se": 38.0, "S": 33.6}}, "ground_state": {"method": "r²SCAN+rVV10", "program": "our DFT code", "energy_above_hull_meV_per_atom": 2, "magnetic_order": "none"}, "run_times": {"this_property": ["Our DFT code, r²SCAN+rVV10 single point with Bader charges (12 atoms, 120 k-points): 15 s on 16 vCPUs (Intel Xeon)."]}}